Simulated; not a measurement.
{"material": "amorphous SiO₂/largely crystalline HfO₂ with an oxide layer of 50% Al and 50% Sn", "family": "dipole layers between amorphous silica and largely crystalline hafnia", "design": {"dopant": "Al", "codopant": "Sn", "share": 50}, "added_cations_1e14_per_cm2": {"Al": 3.63, "Sn": 3.63}, "method": "Learned potentials made this structure. NEP89 quenched the two films, and PET-MAD relaxed them, and then, with every mass set to 25 u, melted the middle of the stack at 5000 K, held it at 3200 K for 4.5 ps, cooled it to 1400 K in 9 ps and then to 100 K, and relaxed it. r²SCAN at 500 eV (PAW, Γ point, dipole correction) then relaxed it for up to 12 steps, towards 0.12 eV/Å. Atoms tagged 0 stayed where the potentials put them, and those tagged 2 moved as one body. The undoped stacks' and crystalline oxides' values were calculated beforehand in the DFT code, with the same PAW files. A threshold shift is the vacuum step of a blank, which is the same stack with a layer of HfO₂, less this stack's.", "check_against_measurements": "This method missed its check: for six elements, differences between mean shifts were 0.32 V off, where 0.25 was allowed and predicting no change gives 0.44. That supports a large change's direction, and not its size. The other quantities are unchecked. Measured with Al alone, in other stacks: +40 mV for each 10¹⁴/cm² (Suarez-Segovia et al., IEEE Electron Device Letters), and +0.12 V for 0.56 nm of its oxide (Zheng et al., IEEE Transactions on Electron Devices, 2022). No measured shift was compared for Sn.", "limits": "There is no silicon channel, gate metal or fixed charge, and the layer was put at the interface by hand. The potentials have no explicit long-range electrostatics. PET-MAD's energies favour large dipoles more than r²SCAN's do, so it probably exaggerates differences between layers. The slab's free faces can set its gap. The melt's height is fixed by an assumed volume for each oxide, which the added thickness mostly repeats.", "note": "This is one small glass. Its step scatters from glass to glass by 0.6 to 1.2 V, depending on the layer, so only the mean of many is a prediction. A state's shares are as the DFT code divides it among the atoms, and another division would give other shares.", "zero_of_the_shifts": "The blank only adds HfO₂ to HfO₂, which should shift nothing, yet its vacuum step lies 0.26 ± 0.05 V from that of the stack with no layer, for an unknown cause. So the zero of these shifts is unsure by about that much, and those from the blank were mostly more negative than the measured ones.", "threshold_shift_of_all_cells_V": {"mean": 0.034, "standard_error": 0.079, "cells": 118, "mean_from_the_stack_with_no_layer": 0.298}, "r2SCAN": {"vacuum_step_hafnia_less_silica_eV": -1.047, "slab_gap_eV": 3.585, "highest_filled_state_shares": {"O": 0.96, "Si": 0.0, "Hf": 0.04, "Sn": 0.0, "Al": 0.0}, "lowest_empty_state_shares": {"O": 0.59, "Si": 0.03, "Hf": 0.08, "Sn": 0.28, "Al": 0.02}, "threshold_shift_V": -0.877, "largest_force_left_eV_per_angstrom": 0.068, "dopants": {"Al": {"effective_coordination_number": 4.36, "oxygen_bond_angstrom": 1.823, "share_of_its_oxygens_on_Si": 0.36, "share_of_its_oxygens_on_Hf": 0.71}, "Sn": {"effective_coordination_number": 5.29, "oxygen_bond_angstrom": 2.049, "share_of_its_oxygens_on_Si": 0.32, "share_of_its_oxygens_on_Hf": 0.74}}, "Si_O_Si_bridges": 41, "oxygens_on_one_Si": 14, "O_O_bonds": 0}, "structure_from_the_learned_potentials": {"cell_angstrom": [10.5, 10.5, 29.0], "elements": "O O O O O Si O Si O O O O Si O Si O Si O Si O O O O Si O Si Si Si O Si O O O Si O Si Si O Si Si O O Si O O Si O Si O O O O O O O Si Si O O O O Si O O O O O O Si O O Si O O O O Hf O Hf Hf Hf Hf O O O O O O O Hf O O O O O O Hf O Hf Hf O O O O O O Hf O O O O Hf O Hf O O O Hf O Hf O O O O Hf O O O O O Hf Hf Hf O O Hf Hf O O Hf O Hf Hf Hf O Sn O O Sn O Al O O Al Al O O O Al O O O Sn O Sn O", "tags": "1110100010101001100111111110100100011111110100100011001110100000010000101121112222212122212111212212111121221121212122222211221222121111121121121111111111111111111111", "positions_angstrom": [[5.405, 0.932, 10.537], [2.301, 7.714, 9.909], [6.9, 8.111, 11.792], [7.817, 4.798, 8.053], [1.784, 3.295, 12.677], [1.522, 1.25, 6.302], [5.402, 3.393, 7.796], [4.64, 0.647, 6.433], [3.971, 8.306, 18.017], [2.52, 8.545, 5.482], [4.167, 4.435, 9.889], [1.077, 5.396, 6.783], [4.912, 10.394, 9.406], [9.558, 6.74, 8.014], [8.636, 4.002, 6.896], [9.303, 1.244, 9.438], [4.535, 5.48, 11.088], [3.071, 0.876, 6.188], [10.462, 2.067, 8.655], [5.267, 6.699, 10.368], [0.816, 5.858, 10.995], [7.652, 7.031, 9.502], [6.542, 10.408, 12.816], [9.849, 5.443, 11.561], [10.377, 1.431, 11.882], [1.958, 6.943, 11.274], [7.945, 10.197, 16.41], [1.106, 8.886, 6.199], [6.761, 10.078, 15.376], [4.436, 5.568, 5.801], [0.708, 10.421, 5.739], [0.876, 2.701, 9.935], [4.964, 9.688, 5.799], [10.241, 6.297, 6.594], [1.336, 2.779, 5.696], [7.758, 9.308, 12.432], [5.029, 5.117, 13.983], [8.616, 10.024, 11.248], [6.21, 1.247, 11.875], [9.021, 1.078, 11.039], [3.199, 6.055, 11.754], [9.111, 4.951, 10.216], [2.011, 4.146, 6.329], [1.634, 7.922, 12.563], [1.316, 8.785, 7.826], [4.153, 4.334, 8.28], [2.682, 1.4, 11.7], [5.995, 3.208, 6.272], [0.04, 7.7, 5.816], [4.352, 5.691, 7.422], [9.252, 6.808, 12.183], [8.737, 9.05, 13.664], [7.597, 3.036, 6.166], [9.241, 5.176, 5.927], [3.322, 10.026, 9.53], [1.292, 2.173, 11.437], [6.462, 7.762, 10.27], [9.753, 3.099, 7.638], [6.872, 5.365, 17.879], [5.626, 4.54, 5.407], [3.855, 8.33, 7.721], [4.02, 8.399, 6.091], [4.667, 7.1, 5.355], [5.421, 1.825, 5.667], [1.115, 1.322, 7.847], [5.899, 9.102, 9.535], [2.792, 3.655, 7.682], [5.012, 0.698, 8.017], [2.661, 8.774, 8.743], [3.067, 4.83, 5.287], [5.156, 1.859, 12.964], [8.626, 5.834, 8.982], [2.078, 6.868, 16.213], [2.223, 8.353, 19.931], [2.244, 2.038, 23.712], [0.952, 8.879, 14.786], [5.57, 6.967, 18.317], [5.724, 5.591, 20.061], [7.494, 8.435, 23.285], [2.242, 5.849, 22.19], [0.494, 8.436, 23.288], [0.494, 3.185, 23.287], [7.494, 6.962, 21.897], [9.303, 0.313, 20.066], [0.493, 9.687, 21.703], [7.692, 2.687, 18.11], [0.494, 1.714, 21.897], [5.745, 7.29, 23.711], [0.494, 4.437, 21.704], [0.363, 5.606, 16.072], [9.242, 9.729, 23.658], [4.304, 6.522, 14.23], [2.215, 3.089, 19.667], [0.502, 3.686, 15.393], [9.243, 2.038, 23.711], [5.531, 3.113, 19.416], [3.994, 8.435, 23.288], [7.493, 1.713, 21.897], [3.97, 9.628, 19.571], [5.743, 5.849, 22.189], [10.304, 2.953, 18.664], [3.967, 0.687, 18.26], [3.298, 3.08, 17.472], [9.283, 8.308, 19.587], [2.243, 7.289, 23.713], [1.021, 5.927, 14.077], [5.743, 0.6, 22.187], [9.244, 7.288, 23.712], [5.945, 8.383, 19.662], [9.073, 9.085, 16.672], [3.992, 4.435, 21.706], [0.434, 9.477, 19.67], [7.493, 9.686, 21.701], [2.316, 7.098, 18.318], [3.992, 9.685, 21.704], [7.226, 10.472, 17.872], [2.241, 9.73, 23.661], [2.243, 0.6, 22.188], [0.494, 6.963, 21.898], [9.244, 0.6, 22.186], [5.744, 2.039, 23.712], [5.743, 4.481, 23.663], [2.276, 5.666, 20.055], [9.149, 5.167, 20.021], [7.494, 3.185, 23.288], [3.994, 1.713, 21.898], [1.075, 1.1, 17.298], [3.993, 6.962, 21.901], [7.491, 4.436, 21.704], [2.241, 4.48, 23.664], [7.332, 4.312, 19.481], [9.244, 5.85, 22.188], [7.712, 9.482, 19.676], [0.716, 5.736, 18.048], [5.828, 0.394, 20.032], [0.326, 9.995, 16.355], [3.85, 4.266, 19.451], [9.243, 4.478, 23.661], [2.131, 0.402, 19.918], [5.106, 0.305, 14.604], [5.744, 9.731, 23.66], [9.452, 2.731, 16.997], [0.549, 4.458, 19.636], [3.994, 3.185, 23.288], [3.299, 1.509, 14.716], [10.208, 7.694, 13.652], [3.927, 9.293, 14.547], [6.455, 5.041, 14.747], [2.751, 7.706, 14.485], [1.022, 8.847, 17.776], [3.355, 2.33, 13.121], [7.667, 1.897, 11.535], [9.346, 6.727, 15.266], [2.382, 1.692, 18.459], [3.921, 2.734, 15.884], [9.038, 0.937, 16.077], [6.577, 7.567, 16.706], [9.824, 4.252, 12.624], [0.675, 4.191, 13.692], [5.419, 1.77, 16.188], [5.288, 4.811, 12.36], [9.012, 4.644, 16.6], [5.874, 1.528, 18.221], [4.043, 3.866, 14.46], [7.577, 6.008, 16.052], [3.913, 5.752, 18.086]]}, "structure_after_r2SCAN": {"cell_angstrom": [10.5, 10.5, 29.0], "elements": "O O O O O Si O Si O O O O Si O Si O Si O Si O O O O Si O Si Si Si O Si O O O Si O Si Si O Si Si O O Si O O Si O Si O O O O O O O Si Si O O O O Si O O O O O O Si O O Si O O O O Hf O Hf Hf Hf Hf O O O O O O O Hf O O O O O O Hf O Hf Hf O O O O O O Hf O O O O Hf O Hf O O O Hf O Hf O O O O Hf O O O O O Hf Hf Hf O O Hf Hf O O Hf O Hf Hf Hf O Sn O O Sn O Al O O Al Al O O O Al O O O Sn O Sn O", "tags": "1110100010101001100111111110100100011111110100100011001110100000010000101121112222212122212111212212111121221121212122222211221222121111121121121111111111111111111111", "positions_angstrom": [[5.36, 0.955, 10.513], [2.29, 7.703, 9.888], [6.846, 8.102, 11.784], [7.817, 4.798, 8.053], [1.71, 3.287, 12.639], [1.522, 1.25, 6.302], [5.402, 3.393, 7.796], [4.64, 0.647, 6.433], [3.818, 8.332, 17.949], [2.52, 8.545, 5.482], [4.149, 4.416, 9.882], [1.077, 5.396, 6.783], [4.896, 10.394, 9.399], [9.558, 6.74, 8.014], [8.636, 4.002, 6.896], [9.276, 1.26, 9.419], [4.5, 5.473, 11.069], [3.071, 0.876, 6.188], [10.462, 2.067, 8.655], [5.242, 6.683, 10.343], [0.773, 5.85, 10.964], [7.64, 7.028, 9.501], [6.459, 10.414, 12.765], [9.809, 5.442, 11.543], [10.295, 1.438, 11.865], [1.916, 6.935, 11.242], [7.818, 10.207, 16.338], [1.106, 8.886, 6.199], [6.641, 10.061, 15.299], [4.436, 5.568, 5.801], [0.708, 10.421, 5.739], [0.85, 2.703, 9.931], [4.964, 9.688, 5.799], [10.241, 6.297, 6.594], [1.336, 2.779, 5.696], [7.682, 9.33, 12.387], [4.912, 5.066, 13.95], [8.52, 10.048, 11.19], [6.143, 1.272, 11.859], [8.946, 1.098, 11.008], [3.154, 6.042, 11.711], [9.085, 4.93, 10.202], [2.011, 4.146, 6.329], [1.575, 7.912, 12.519], [1.316, 8.785, 7.826], [4.153, 4.334, 8.28], [2.587, 1.35, 11.707], [5.995, 3.208, 6.272], [0.04, 7.7, 5.816], [4.352, 5.691, 7.422], [9.207, 6.82, 12.122], [8.682, 9.086, 13.602], [7.597, 3.036, 6.166], [9.241, 5.176, 5.927], [3.308, 10.027, 9.528], [1.223, 2.153, 11.429], [6.434, 7.749, 10.256], [9.753, 3.099, 7.638], [6.827, 5.443, 17.838], [5.626, 4.54, 5.407], [3.855, 8.33, 7.721], [4.02, 8.399, 6.091], [4.667, 7.1, 5.355], [5.421, 1.825, 5.667], [1.115, 1.322, 7.847], [5.878, 9.1, 9.534], [2.792, 3.655, 7.682], [5.012, 0.698, 8.017], [2.661, 8.774, 8.743], [3.067, 4.83, 5.287], [5.066, 1.861, 12.93], [8.626, 5.834, 8.982], [1.964, 6.853, 16.156], [2.071, 8.396, 19.857], [2.09, 2.069, 23.629], [0.86, 8.877, 14.732], [5.425, 6.987, 18.229], [5.578, 5.617, 19.969], [7.34, 8.466, 23.202], [2.088, 5.88, 22.107], [0.339, 8.467, 23.205], [0.34, 3.216, 23.204], [7.34, 6.993, 21.814], [9.15, 0.362, 19.968], [0.339, 9.718, 21.62], [7.552, 2.705, 18.05], [0.34, 1.745, 21.814], [5.59, 7.321, 23.628], [0.34, 4.468, 21.622], [0.236, 5.597, 16.019], [9.087, 9.76, 23.576], [4.176, 6.463, 14.198], [2.064, 3.118, 19.604], [0.446, 3.683, 15.353], [9.088, 2.069, 23.628], [5.376, 3.154, 19.3], [3.84, 8.466, 23.205], [7.338, 1.744, 21.814], [3.817, 9.652, 19.492], [5.588, 5.88, 22.106], [10.168, 3.009, 18.559], [3.819, 0.714, 18.198], [3.128, 3.084, 17.392], [9.143, 8.349, 19.511], [2.089, 7.32, 23.63], [0.919, 5.935, 14.031], [5.588, 0.631, 22.104], [9.089, 7.319, 23.63], [5.816, 8.417, 19.551], [8.936, 9.09, 16.616], [3.837, 4.466, 21.623], [0.282, 9.532, 19.584], [7.339, 9.717, 21.618], [2.166, 7.124, 18.257], [3.837, 9.716, 21.621], [7.092, 10.496, 17.791], [2.087, 9.761, 23.578], [2.088, 0.631, 22.105], [0.339, 6.994, 21.815], [9.089, 0.631, 22.103], [5.589, 2.07, 23.629], [5.588, 4.512, 23.58], [2.122, 5.701, 19.968], [9.003, 5.198, 19.947], [7.339, 3.216, 23.205], [3.839, 1.744, 21.815], [0.901, 1.082, 17.273], [3.839, 6.993, 21.818], [7.337, 4.467, 21.621], [2.086, 4.511, 23.581], [7.194, 4.338, 19.421], [9.089, 5.88, 22.106], [7.574, 9.511, 19.6], [0.543, 5.78, 17.98], [5.687, 0.434, 19.95], [0.192, 9.992, 16.28], [3.695, 4.292, 19.382], [9.088, 4.509, 23.578], [1.984, 0.446, 19.845], [4.985, 0.275, 14.546], [5.59, 9.762, 23.578], [9.306, 2.723, 16.916], [0.394, 4.494, 19.558], [3.839, 3.216, 23.206], [3.17, 1.459, 14.664], [10.118, 7.698, 13.613], [3.84, 9.238, 14.466], [6.319, 4.978, 14.74], [2.643, 7.67, 14.436], [0.863, 8.843, 17.698], [3.264, 2.315, 13.099], [7.603, 1.923, 11.523], [9.223, 6.742, 15.204], [2.229, 1.72, 18.402], [3.762, 2.693, 15.828], [8.896, 0.94, 15.975], [6.381, 7.548, 16.559], [9.759, 4.259, 12.61], [0.615, 4.187, 13.662], [5.274, 1.754, 16.131], [5.231, 4.792, 12.339], [8.867, 4.611, 16.433], [5.736, 1.545, 18.153], [3.909, 3.81, 14.382], [7.453, 6.01, 15.978], [3.777, 5.769, 18.012]]}, "run_times": ["melt and quench of 2 cells with the learned potential PET-MAD, 64 runs (166 atoms): 2,218 to 4,771 s each on 4 vCPUs (AMD EPYC, Intel Xeon).", "r²SCAN relaxation, 128 runs (166 atoms): 93 to 1,556 s each on 16 vCPUs (AMD EPYC, Intel Xeon).", "HSE06 single point, 4 runs (166 atoms): 420 to 564 s each on 16 vCPUs (AMD EPYC)."]}